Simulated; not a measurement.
{"material": "P6₃/mmc VP(10-10) on P6₃/mmc NbSe₂(0001)", "family": "joints between two conductors", "design": {"substrate": "NbSe2", "film": "VP", "fit": 1}, "method": "One abrupt interface between two stoichiometric slabs in vacuum, at 0 K, with the film strained to the substrate. Indices are on the axes of each space group's standard setting. Each crystal was relaxed beforehand in r²SCAN+rVV10 in VASP. The learned potential PET-MAD ranked its faces and endings, and with D3 chose the arrangement, and but for magnetic metals and some other magnets set the film's thinning and inner displacements and each slab's far face, which DFT holds as they are. r²SCAN+rVV10 in our DFT code (PAW, 480 eV, dipole correction) relaxed up to 6 Å on each side of the interface, and the same atoms of each slab alone, for up to three pairs of endings. The values are those of the pair with the highest work of separation less the cost of its two cuts, which is the potential's less what the bare slabs gain in DFT.", "check_against_measurements": {"summary": "The works were compared with published values for 30 pairs. The 6 pairs of solid elements, whose values rest on estimated surface energies, were 0.27 J/m² off (root mean square), but the 24 of a metal on a carbide, nitride or boride, mostly measured as liquid drops and then raised by 28% (the median by which the solid metals' calculated surface energies exceed their liquids' measured surface tensions), were 1.3 J/m² too high on average, and their differences hardly beat predicting none (1.15 against 1.26 J/m²). The work functions of 41 faces, nearly all of elements, were 0.31 eV off, and 0.11 eV too low on average. Works between other compounds, and the distance, are unchecked. About a fifth of the library was added after this comparison: most of its magnets, ordered alloys and semimetals, every crystal of over 24 atoms, and those with Pr, Nd or a noble gas.", "properties": {"work of separation": {"bar": "missed, with an error in a change of 1.18 J/m², against a bar of 0.45 and 1.44 for predicting no change", "least_change_taken_as_resolved": "1.45 J/m²"}, "contact potential": {"bar": "missed, with an error in a change of 0.41 eV, against a bar of 0.30 and 0.82 for predicting no change", "least_change_taken_as_resolved": "0.45 eV"}}}, "warnings": ["Nothing tests how far the two crystals would react in time, or whether this interface could be grown. Other faces, endings or oxygen contents can give very different values."], "substrate": {"formula": "NbSe2", "space_group": "P6_3/mmc", "lattice_lengths_A": [3.467, 3.467, 12.687], "face": "(0001)", "cells_in_the_ending": 1, "outer_planes_before_relaxing": "Se, Nb at 1.7 Å", "on_the_relaxed_bare_face": "each element's outermost atom lies at a depth of 0.0 Å for Se and 1.7 Å for Nb", "bare_work_function_eV": 5.79}, "film": {"formula": "VP", "space_group": "P6_3/mmc", "lattice_lengths_A": [3.137, 3.137, 6.195], "face": "(10-10)", "cells_in_the_ending": 1, "outer_planes_before_relaxing": "P, V₂ at 0.9 Å, P at 1.8 Å, P at 2.7 Å", "on_the_relaxed_bare_face": "each element's outermost atom lies at a depth of 0.0 Å for P and 1.1 Å for V", "note": "The lattice lengths are the unstrained crystal's, and the bare levels the strained film's.", "bare_work_function_eV": 4.92}, "fit": "4 cells of VP(10-10) on 7 of NbSe₂(0001), with [1-210] along [1-100], in 72.9 Å² and 122 atoms; the film is strained by −2.1% and −4.3% in the plane and +2.9% along its normal", "values": {"work_of_separation_J_per_m2": 0.59, "shortest_distance_across_A": 2.58, "contact_potential_eV": -0.86}, "standard_errors": {}, "definitions": {"work_of_separation_J_per_m2": "The energy to part the interface into two relaxed slabs, with the film still strained.", "shortest_distance_across_A": "The shortest distance between an atom of the substrate and one of the film.", "contact_potential_eV": "The film's work function less the substrate's, on the bare faces that join."}, "search": ["the learned potential PET-MAD, with D3's dispersion, relaxed 32 placings, and has a work of separation of 0.85 J/m² for this one", "NbSe₂ ends, before relaxing and in one cell of its face, in Se, Nb at 1.7 Å", "VP ends, before relaxing and in one cell of its face, in P, V₂ at 0.9 Å, P at 1.8 Å, P at 2.7 Å"], "other_endings": [], "bonding": "shortest distance across 2.58 Å (P–Se, the film's atom first); contacts within 1.17 times their covalent radii and 0.7 Å of both atoms' shortest: P–Se 2.7 per nm² at 2.58 Å, V–Se 5.5 per nm² at 2.79–2.91 Å", "structure": {"cell_A": [[0.0, 6.004, 0.0], [-12.133, -3.002, 0.0], [0.0, 0.0, 38.4]], "symbols": "Se Nb Se Se Nb Se Se Nb Se Se Nb Se Se Nb Se Se Nb Se Se Nb Se Se Nb Se Se Nb Se Se Nb Se Se Nb Se Se Nb Se Se Nb Se Se Nb Se P V V P P V V P P V V P P V V P P V V P P V V P P V V P P V V P P V V P P V V P P V V P P V V P P V V P P V V P P V V P P V V P P V V P P V V P P V V P P V V P", "substrate_atoms": 42, "positions_from_the_learned_potential_A": [[-10.41, 2.0, 6.88], [-10.41, 0.0, 8.55], [-10.41, 2.01, 10.2], [-8.67, 1.03, 13.15], [-10.34, -0.02, 14.83], [-8.65, 1.01, 16.56], [-6.94, 2.0, 6.88], [-6.94, 0.0, 8.55], [-6.94, 2.01, 10.2], [-5.2, 1.0, 13.12], [-6.93, 0.07, 14.79], [-5.13, 1.01, 16.43], [-8.68, -1.0, 6.88], [-8.67, 3.0, 8.55], [-8.67, -1.0, 10.2], [-6.96, 4.02, 13.19], [-8.73, 2.98, 14.83], [-6.91, 3.96, 16.32], [-3.48, 2.0, 6.88], [-3.47, 0.0, 8.55], [-3.47, 2.01, 10.2], [-1.74, 1.0, 13.12], [-3.47, -0.04, 14.77], [-1.81, 1.01, 16.43], [-5.21, -1.0, 6.88], [-5.21, 3.0, 8.55], [-5.21, -1.0, 10.2], [-3.47, 4.02, 13.06], [-5.13, 3.01, 14.75], [-3.47, 4.02, 16.52], [-0.01, 2.0, 6.88], [-0.01, 0.0, 8.55], [-0.01, 2.01, 10.2], [-10.4, -1.98, 13.15], [-0.01, 0.07, 14.79], [-10.42, -1.99, 16.56], [-1.74, 5.0, 6.88], [-1.74, 3.0, 8.55], [-1.74, 5.01, 10.2], [-12.11, 1.01, 13.19], [-1.81, 3.01, 14.75], [-0.02, 3.96, 16.32], [-3.46, -0.5, 31.52], [-4.89, 1.0, 30.37], [-2.03, 1.0, 30.38], [-0.43, 5.5, 29.6], [-3.46, 1.0, 28.6], [-5.0, -0.5, 27.7], [-1.93, 5.51, 27.7], [-0.43, 4.01, 26.74], [-3.46, -0.5, 25.9], [-4.98, 1.0, 24.93], [-1.95, 1.0, 24.93], [-0.43, 5.51, 23.97], [-3.46, 1.0, 23.13], [-4.96, -0.47, 22.15], [-1.96, -0.47, 22.15], [-0.45, 4.01, 21.32], [-3.46, -0.43, 20.25], [-5.07, 1.0, 19.33], [-1.86, 1.0, 19.32], [-0.4, 5.39, 18.54], [-9.53, 2.5, 31.52], [-10.96, -2.0, 30.37], [-8.1, -2.0, 30.38], [-6.49, 2.5, 29.6], [-9.53, -2.0, 28.6], [-11.06, 2.5, 27.7], [-7.99, 2.5, 27.7], [-6.5, 1.0, 26.74], [-9.53, 2.5, 25.9], [-11.05, -2.0, 24.93], [-8.01, 4.01, 24.93], [-6.5, 2.5, 23.97], [-9.53, -2.0, 23.12], [-11.04, 2.52, 22.17], [-8.02, 2.49, 22.17], [-6.5, 1.0, 21.16], [-9.53, 2.51, 20.31], [-11.07, -2.0, 19.33], [-7.96, 4.01, 19.65], [-6.53, 2.62, 18.53], [-3.46, 2.5, 31.52], [-4.89, 4.0, 30.37], [-2.03, 4.0, 30.38], [-0.43, 2.5, 29.6], [-3.46, 4.0, 28.6], [-5.0, 2.5, 27.7], [-1.93, 2.5, 27.7], [-0.43, 1.0, 26.74], [-3.46, 2.5, 25.9], [-4.98, 4.01, 24.93], [-1.95, 4.01, 24.93], [-0.43, 2.5, 23.97], [-3.46, 4.0, 23.11], [-4.96, 2.48, 22.15], [-1.96, 2.48, 22.15], [-0.42, 1.0, 21.16], [-3.46, 2.43, 20.25], [-5.01, 4.0, 19.56], [-1.91, 4.0, 19.56], [-0.39, 2.62, 18.53], [-9.53, -0.5, 31.52], [-10.96, 1.0, 30.37], [-8.1, 1.0, 30.38], [-6.49, -0.5, 29.6], [-9.53, 1.0, 28.6], [-11.06, -0.5, 27.7], [-7.99, -0.5, 27.7], [-6.5, 4.01, 26.74], [-9.53, -0.5, 25.9], [-11.05, 1.0, 24.93], [-8.01, 1.0, 24.93], [-6.5, -0.5, 23.97], [-9.53, 1.0, 23.12], [-11.04, -0.51, 22.17], [-8.02, -0.49, 22.17], [-6.47, 4.01, 21.32], [-9.53, -0.5, 20.31], [-11.09, 1.01, 19.65], [-7.98, 1.0, 19.34], [-6.52, -0.61, 18.54]], "relaxed_positions_A": [[-10.41, 2.0, 6.88], [-10.41, 0.0, 8.55], [-10.41, 2.01, 10.2], [-8.65, 0.99, 13.18], [-10.34, -0.04, 14.83], [-8.64, 0.99, 16.58], [-6.94, 2.0, 6.88], [-6.94, 0.0, 8.55], [-6.94, 2.01, 10.2], [-5.2, 0.98, 13.15], [-6.92, 0.01, 14.81], [-5.11, 0.99, 16.43], [-8.68, -1.0, 6.88], [-8.67, 3.0, 8.55], [-8.67, -1.0, 10.2], [-6.96, 3.98, 13.18], [-8.73, 2.96, 14.83], [-6.94, 3.9, 16.35], [-3.48, 2.0, 6.88], [-3.47, 0.0, 8.55], [-3.47, 2.01, 10.2], [-1.74, 0.98, 13.15], [-3.47, -0.08, 14.79], [-1.82, 0.99, 16.44], [-5.21, -1.0, 6.88], [-5.21, 3.0, 8.55], [-5.21, -1.0, 10.2], [-3.47, 3.99, 13.07], [-5.12, 3.0, 14.76], [-3.47, 4.0, 16.57], [-0.01, 2.0, 6.88], [-0.01, 0.0, 8.55], [-0.01, 2.01, 10.2], [-10.42, -2.01, 13.18], [-0.02, 0.0, 14.81], [-10.42, -2.01, 16.58], [-1.74, 5.0, 6.88], [-1.74, 3.0, 8.55], [-1.74, 5.01, 10.2], [-12.11, 0.97, 13.18], [-1.82, 3.0, 14.76], [0.0, 3.9, 16.35], [-3.46, -0.48, 31.58], [-4.89, 1.02, 30.43], [-2.03, 1.02, 30.43], [-0.43, 5.52, 29.66], [-3.46, 1.02, 28.66], [-5.0, -0.48, 27.76], [-1.93, 5.52, 27.76], [-0.43, 4.02, 26.8], [-3.46, -0.48, 25.96], [-4.98, 1.02, 24.99], [-1.94, 1.02, 24.99], [-0.43, 5.52, 24.02], [-3.46, 1.02, 23.17], [-4.97, -0.46, 22.18], [-1.96, -0.46, 22.19], [-0.44, 4.02, 21.3], [-3.46, -0.4, 20.3], [-5.06, 1.03, 19.35], [-1.87, 1.03, 19.34], [-0.42, 5.43, 18.56], [-9.53, 2.52, 31.58], [-10.96, -1.98, 30.43], [-8.1, -1.98, 30.43], [-6.49, 2.52, 29.66], [-9.53, -1.98, 28.66], [-11.06, 2.52, 27.76], [-7.99, 2.52, 27.76], [-6.5, 1.02, 26.8], [-9.53, 2.52, 25.96], [-11.04, -1.98, 24.99], [-8.01, 4.02, 24.99], [-6.5, 2.52, 24.02], [-9.54, -1.98, 23.17], [-11.04, 2.53, 22.2], [-8.02, 2.52, 22.2], [-6.5, 1.02, 21.18], [-9.52, 2.53, 20.34], [-11.04, -1.98, 19.3], [-7.98, 4.04, 19.62], [-6.52, 2.63, 18.55], [-3.46, 2.52, 31.58], [-4.89, 4.02, 30.43], [-2.03, 4.02, 30.43], [-0.43, 2.52, 29.66], [-3.46, 4.02, 28.66], [-5.0, 2.52, 27.76], [-1.93, 2.52, 27.76], [-0.43, 1.02, 26.8], [-3.46, 2.52, 25.96], [-4.98, 4.02, 24.99], [-1.94, 4.02, 24.99], [-0.43, 2.52, 24.02], [-3.46, 4.02, 23.16], [-4.97, 2.5, 22.19], [-1.96, 2.5, 22.19], [-0.42, 1.02, 21.18], [-3.46, 2.46, 20.31], [-4.99, 4.03, 19.54], [-1.94, 4.04, 19.55], [-0.41, 2.63, 18.55], [-9.53, -0.48, 31.58], [-10.96, 1.02, 30.43], [-8.1, 1.02, 30.43], [-6.49, -0.48, 29.66], [-9.53, 1.02, 28.66], [-11.06, -0.48, 27.76], [-7.99, -0.48, 27.76], [-6.5, 4.02, 26.8], [-9.53, -0.48, 25.96], [-11.04, 1.02, 24.99], [-8.01, 1.02, 24.99], [-6.5, -0.48, 24.02], [-9.52, 1.02, 23.17], [-11.04, -0.48, 22.2], [-8.02, -0.48, 22.2], [-6.48, 4.02, 21.3], [-9.53, -0.47, 20.34], [-11.07, 1.03, 19.62], [-8.01, 1.02, 19.3], [-6.51, -0.57, 18.56]], "largest_force_eV_per_A": 0.051}, "run_times": ["structure search with the learned potential PET-MAD and D3 (122 atoms): 144 s on 16 vCPUs (AMD EPYC).", "r²SCAN+rVV10 relaxation of a slab in our DFT code, 3 runs (42 to 122 atoms): 19 to 320 s each on 16 vCPUs (AMD EPYC).", "r²SCAN+rVV10 single point of a slab in our DFT code, 3 runs (42 to 122 atoms): 30 to 262 s each on 16 vCPUs (AMD EPYC, Intel Xeon)."]}